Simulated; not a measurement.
{"formula": "CoSi4", "space_group": "P3_121", "property": "orbital make-up of the electronic states", "method": {"name": "r²SCAN, with Löwdin's projections of the states", "program": "our DFT code", "known_error": "In our tests on 61 crystals, our DFT code and VASP agreed within 0.05 eV on a centre and 1 point on a share nine times in ten, but another choice of orbitals often changes a share by 10 to 60% of itself, and typically moves a centre by 0.1 eV, or by 0.3 for an early metal's d and 0.7 for a metal's p."}, "notes": ["Our DFT code projects the states on free atoms' orbitals, made orthogonal by Löwdin's method, and our own script averages over energy, so counts and shares are approximate.", "A shell's centre is the mean energy of the middle 80% of its filled states, over all its element's atoms, and its marks are the means around their 10% and 90% points. Its count includes its share of the bonds, so a formally empty shell has one too.", "Energies are from the Fermi level, and states are counted down to −12 eV, or −17 for Si 3p. A shell may have gaps between its marks, so its centre is a mean and needn't be a level. Weight in a distant band can pull a mark far out, and the centre too.", "Densities of states are of both spins, and are converged to about 5%, except beside narrow peaks and in dips. Those at the Fermi level are averaged over about 0.1 eV, so beside a steep edge they take in its tail.", "The rest of the states lies in shells that aren't named, such as most elements' outer s, or in no orbital, as between the atoms. Most metals' empty p shells aren't projected on, so their neighbours' counts and shares take in part of that weight.", "The remaining notes are on the crystal's structure and ground state.", "r²SCAN puts the magnetic metals Cr, Fe and Co too low in energy beside many of their compounds, so one that has been made can seem unstable, most of all where that element is among its competing phases."], "values": {"filled_shells": {"Co 3d": {"electrons_per_atom": 8.0, "centre_eV": -2.86, "lower_mark_eV": -5.0, "upper_mark_eV": -1.6}, "Si 3p": {"electrons_per_atom": 2.7, "centre_eV": -4.93, "lower_mark_eV": -10.6, "upper_mark_eV": -1.4}}, "states_at_the_fermi_level_per_eV_per_atom": 0.29, "mean_states_per_eV_per_atom_in_ranges_from_the_fermi_level": {"−1.5 to 0 eV": 0.29, "−0.3 to 0 eV": 0.18, "0 to 0.3 eV": 0.21, "0 to 1.5 eV": 0.32}, "shares_at_the_fermi_level_percent": {"Si 3p": 54, "Co 3d": 22, "the rest": 25}, "states_at_the_fermi_level_per_eV_per_atom_of_its_element": {"Co 3d": 0.31, "Si 3p": 0.2}}, "structure": {"cell": {"a": 5.713, "c": 7.243}, "sites": [["Co", "3a", 0.3115, 0, "1/3"], ["Si", "3b", 0.0569, 0, "5/6"], ["Si", "3b", 0.6077, 0, "5/6"], ["Si", "6c", 0.232, 0.4813, 0.9454]], "relaxed_in": "r²SCAN", "starting_structure": "a guess, made by putting other elements into a known structure and scaling its cell"}, "ground_state": {"method": "r²SCAN", "program": "our DFT code", "energy_above_hull_meV_per_atom": 167, "magnetic_order": "none"}, "notes_on_the_results": {"notes": ["Within 1.5 eV of the Fermi level the density of states, per eV and atom and averaged over about 0.1 eV, is highest (0.53) at the lower end of that range. Within 1.5 eV of the Fermi level it is lowest (0.078) at +0.35 eV."]}, "run_times": {"this_property": ["Our DFT code, r²SCAN single point with density of states (15 atoms, 245 k-points, 1,521-point k-mesh for the density of states): 27 s on 16 vCPUs (AMD EPYC)."]}}